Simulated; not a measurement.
{"formula": "Cs4GeO4", "space_group": "P-1", "property": "spin–orbit splittings at the band edges", "method": {"name": "r²SCAN with spin–orbit coupling", "program": "dft", "known_error": "In our tests on 11 semiconductors with no atom heavier than tellurium, r²SCAN's split-off energies were typically 5% under the measured ones (in Carrier and Wei, arXiv:cond-mat/0403409), while its gaps are usually too narrow, and its spin splittings have had only one test against measurement (Sakano et al., arXiv:1205.3005)."}, "notes": ["The bands, and so the gap, were made self-consistent with spin–orbit coupling, with no atom moved.", "The crystal has an inversion, which with time reversal keeps every level twofold, so no band's spins are split.", "Coordinates of k are in the reciprocal axes of the conventional cell.", "The remaining notes are on the crystal's structure and ground state.", "The gap in r²SCAN is typically 20 to 30% too narrow, by our tests."], "caution": "The crystal's structure or ground state is in some doubt; see the notes after the results.", "structure": {"cell": {"a": 7.012, "b": 6.992, "c": 10.274, "alpha": 77.85, "beta": 74.27, "gamma": 68.23}, "sites": [["Cs", "2i", 0.131, 0.1952, 0.3641], ["Cs", "2i", 0.1147, 0.8048, 0.1397], ["Cs", "2i", 0.3122, 0.298, -0.0135], ["Cs", "2i", 0.3952, 0.2937, 0.6023], ["Ge", "2i", 0.3284, 0.7815, 0.758], ["O", "2i", 0.1051, 0.7189, 0.8618], ["O", "2i", 0.2571, 0.9146, 0.6008], ["O", "2i", 0.3747, 0.9577, 0.8387], ["O", "2i", 0.4454, 0.4439, 0.2667]], "relaxed_in": "r²SCAN", "starting_structure": "a guess, made by putting other elements into another crystal's structure, and relaxing or resizing it with learned potentials"}, "values": {"r²SCAN_gap_without_the_coupling_eV": 2.82, "r²SCAN_gap_with_the_coupling_eV": 2.83, "valence_top_at": "zone-boundary point k = (0.5, 0.5, 0)", "conduction_bottom_at": "Γ", "valence_spin_splitting_meV": 0, "valence_spin_splitting_coefficient_α_eV_Å": 0, "conduction_spin_splitting_meV": 0, "conduction_spin_splitting_coefficient_α_eV_Å": 0}, "ground_state": {"method": "r²SCAN", "program": "dft", "energy_above_hull_meV_per_atom": 0, "magnetic_order": "none"}, "notes_on_the_results": {"notes": ["Without the coupling, neither edge is a threefold level that lies clear of the other bands, so no split-off energy is given.", "The remaining notes are on the crystal's structure and ground state.", "The crystal's relaxation moved far from the starting structure."]}, "run_times": {"this_property": ["r²SCAN+SOC single point with band energies (18 atoms, 24 k-points, with a search for the band edges over many further k-points): 26 s on 16 vCPUs (Intel Xeon)."]}}